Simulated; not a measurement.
{"formula": "TlLuBeF6", "space_group": "P2_1/m", "property": "refractive index and optical absorption", "method": {"name": "r²SCAN by independent particles, moved to HSE06's gap, without excitons, local fields, phonons or spin–orbit coupling", "program": "dft", "known_error": "In our tests on 54 crystals with direct gaps over 1.2 eV, it missed the refractive index measured below the gap by 3% on average, while Abbe numbers were about a quarter too high, and absorption near the edge was often only half the measured."}, "notes": ["If p, d or f levels of Tl form a band edge, spin–orbit coupling mixes them, which can shrink the spread between polarisations.", "r²SCAN puts lutetium's filled 4f level too high, so it may form the valence top here or mix into it, where a real crystal's doesn't.", "The onsets share the error of HSE06's gap. In our tests on ten halides of Tl or Pb, HSE06 without spin–orbit coupling missed the measured gap by 0.3 eV on average, either way.", "In our tests on five halides of Tl or Pb, HSE06's gap with the coupling was 0.4 to 1.0 eV narrower than the measured one.", "Coordinates of k are in the reciprocal axes of the conventional cell.", "The remaining notes are on the crystal's structure and ground state.", "Without spin–orbit coupling, the gap in r²SCAN of a halide of Tl or Pb is typically about 10% too narrow.", "With spin–orbit coupling a gap in r²SCAN is usually too narrow, so it needn't be nearer the real one than the gap without."], "caution": "Some of these results are doubtful; see the notes after them.", "structure": {"cell": {"a": 6.428, "b": 5.76, "c": 7.152, "beta": 114.15}, "sites": [["Tl", "2e", 0.0812, 0.25, 0.206], ["Lu", "2e", 0.3929, 0.25, 0.8191], ["Be", "2e", 0.7691, 0.25, 0.5366], ["F", "2e", 0.0041, 0.25, 0.7255], ["F", "2e", 0.5809, 0.25, 0.6163], ["F", "4f", 0.2476, 0.5335, 0.5977], ["F", "4f", 0.3227, 0.5015, 0.0256]], "relaxed_in": "r²SCAN", "starting_structure": "a guess, made by putting other elements into another crystal's structure, and relaxing or resizing it with learned potentials"}, "values": {"refractive_index_at_long_wavelengths": 1.65, "electronic_permittivity": 2.71, "refractive_index_at_589_nm": 1.66, "refractive_index_at_589_nm_by_polarisation": {"at 35° from a": 1.66, "at 11° from c": 1.66, "along b": 1.67}, "birefringence_at_long_wavelengths": 0.017, "birefringence_at_589_nm": 0.018, "abbe_number": 51, "onset_of_direct_absorption_at_1_per_μm_eV": 6.81, "onset_above_band_gap_eV": 0.16, "onset_of_direct_absorption_at_10_per_μm_eV": 6.86, "direct_absorption_at_589_nm_per_μm": 0, "efficiency_of_an_ideal_solar_cell_0.5_μm_thick_by_direct_absorption_percent": 0.0}, "ground_state": {"method": "r²SCAN", "program": "dft", "energy_above_hull_meV_per_atom": 0, "magnetic_order": "none"}, "notes_on_the_results": {"notes": ["Every transition is moved up by 0.74 eV, which makes the least direct gap 6.81 eV, as in HSE06. The band gap in HSE06 is 6.65 eV, and without phonons nothing is absorbed between the two.", "The transition across r²SCAN's least direct gap, at a point near k = (0, 0.42, 0.5), is allowed: its Kane energy 2|p|²/m is 2.23 eV, as a mean over polarisations. Another strong transition lies only 0.11 eV higher, and isn't counted.", "Some polarisation reaches 1 per μm at 6.81 eV, and at 6.91 eV all of them do, a spread of 0.09 eV. The first polarisation lies along b and the last at 8° from a, 90° apart.", "Up to 14 eV, the mean ε₂, smoothed by 0.1 eV, has 6 peaks, of which the lowest in energy and the most prominent are 3.2 at 7.2 eV, 3.2 at 8.9 eV, 2.6 at 11.4 eV and 2.2 at 12.3 eV.", "Spin–orbit coupling, which is left out, narrows the least direct gap by 0.34 eV, and may move the onsets by as much."]}, "run_times": {"this_property": ["HSE06 single point with band energies (18 atoms, 24 k-points, bands at 6 k-points): 26 s on 16 vCPUs (Intel Xeon).", "r²SCAN single point with independent-particle optics (18 atoms, 72 k-points, 36-point k-mesh for the optics, 149 bands, k·p interpolation between the k-points): 56 s on 4 vCPUs (Intel Xeon).", "r²SCAN single point with independent-particle optics (18 atoms, 72 k-points, 1 k-point for the optics, 47 empty bands): 26 s on 4 vCPUs (Intel Xeon).", "Together these used 12 vCPU-minutes."]}}